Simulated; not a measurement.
{"formula": "Ca3UP4", "space_group": "P2/c", "property": "spin–orbit splittings at the band edges", "method": {"name": "r²SCAN with spin–orbit coupling", "program": "dft", "known_error": "In our tests on 11 semiconductors with no atom heavier than tellurium, r²SCAN's split-off energies were typically 5% under the measured ones (in Carrier and Wei, arXiv:cond-mat/0403409), while its gaps are usually too narrow, and its spin splittings have had only one test against measurement (Sakano et al., arXiv:1205.3005)."}, "notes": ["The bands, and so the gap, were made self-consistent with spin–orbit coupling, with no atom moved.", "The crystal has an inversion, which with time reversal keeps every level twofold, so no band's spins are split.", "Coordinates of k are in the reciprocal axes of the conventional cell.", "The remaining notes are on the crystal's structure and ground state.", "With spin–orbit coupling a gap in r²SCAN is usually too narrow, so it needn't be nearer the real one than the gap without."], "structure": {"cell": {"a": 7.043, "b": 8.164, "c": 7.063, "beta": 109.92}, "sites": [["Ca", "2e", 0, 0.1189, 0.25], ["Ca", "2e", 0, 0.6266, 0.25], ["Ca", "2f", 0.5, 0.8773, 0.25], ["U", "2f", 0.5, 0.3685, 0.25], ["P", "4g", 0.2619, 0.144, 0.0206], ["P", "4g", 0.2832, 0.3928, 0.4982]], "relaxed_in": "r²SCAN", "starting_structure": "a calculated one from the Alexandria database"}, "values": {"r²SCAN_gap_without_the_coupling_eV": 0.93, "r²SCAN_gap_with_the_coupling_eV": 0.78, "valence_top_at": "near k = (0.33, 0.48, −0.4)", "conduction_bottom_at": "near k = (0.25, 0.5, 0.25)", "valence_spin_splitting_meV": 0, "valence_spin_splitting_coefficient_α_eV_Å": 0, "conduction_spin_splitting_meV": 0, "conduction_spin_splitting_coefficient_α_eV_Å": 0}, "ground_state": {"method": "r²SCAN", "program": "dft", "energy_above_hull_meV_per_atom": 57, "magnetic_order": "none"}, "notes_on_the_results": {"notes": ["Without the coupling, neither edge is a threefold level that lies clear of the other bands, so no split-off energy is given.", "The remaining notes are on the crystal's structure and ground state.", "At its size, the gap in r²SCAN is typically 20 to 40% too narrow, by our tests, and can be under half the real one."]}, "run_times": {"this_property": ["r²SCAN+SOC single point with band energies (16 atoms, 40 k-points, with a search for the band edges over many further k-points): 22 s on 16 vCPUs (Intel Xeon)."]}}